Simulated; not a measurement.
{"property": "migration barrier, by several methods", "host": "ZnTe", "host_structure": "zinc-blende", "defect": "interstitial He", "charge": 0, "unpaired_electrons": 0, "definition": "The highest point of the lowest path that was found on which the guest can travel without end in at least one direction, counted from the defect's lowest form (a form is a relaxed local minimum), at a fixed charge and spin. As for diffusion in equilibrium, the path needn't pass through that form, though a guest that starts there has to get out of it first. The guest may take a host atom's site while that atom stays beside it (within 3.3 Å for the lowest form, unless the path has a lower one, and about 4.7 Å on the way, or 0.3 Å more in the larger cell). It leaves out the energy to form the defect, and any trapping at others. That path is r²SCAN's, for travel in all three dimensions. Only this charge was tried. It needn't be the stable one at a given Fermi level.", "in_every_method": "The structures are r²SCAN's, in fixed supercells on the host's r²SCAN lattice, and the other methods' values are at those. A method shares the doubts of those that it builds on. There is no zero-point, thermal or spin–orbit term, and the two functionals have no added dispersion term. The values are for supercells with no spin polarisation, and a state with opposite moments on two parts of the defect can be lower.", "check_against_measurements": "Only the two functionals were set against measurements of anything like this defect. The search can miss a lower form or path, which no later method would mend, and a measured barrier can include trapping or be along a harder direction.", "methods": [{"method": "r²SCAN", "program": "dft", "how": "Plane-wave PAW DFT, on the host's r²SCAN lattice, with the supercell fixed and all atoms free. Forms were relaxed from many starts and joined by climbing-image elastic bands, in r²SCAN at 420 eV, in 64 sites with 2×2×2 k-points. The search then went on from its low forms and hops in 128 sites with one mean-value k-point. In all it took 42 relaxations and 10 bands in r²SCAN. r²SCAN's barrier is from single points on the deciding structures, at 520 eV with 2×2×2 k-points. Those runs were made earlier, and aren't among the times below.", "known_error": "It missed 10 loosely measured barriers of interstitials, most in nitrides, by 0.43 eV on average (at worst 1.15 too low).", "barrier_eV": 0.59}, {"method": "HSE06", "program": "dft", "how": "r²SCAN's value, plus the change from r²SCAN to HSE06 in self-consistent single points, in 64 sites at 520 eV with 2×2×2 k-points.", "known_error": "With its own structures it did about as well as r²SCAN on those.", "barrier_eV": 0.57}, {"method": "RPA+ on r²SCAN's orbitals", "program": "dft", "how": "r²SCAN's value, plus the change from r²SCAN to exact exchange with random-phase correlation and a local short-range correction, evaluated once on r²SCAN's orbitals. That is for the whole cell of 64 sites at 500 eV, without the cores' correlation, at the one k-point (½, ½, 0).", "known_error": "It wasn't checked on this sort of defect, and was no nearer than r²SCAN to other guests' measured barriers. Another k-point moved its change by up to 0.24 eV in a test with a small gap, and by 0.03 or less in four others.", "barrier_eV": 0.59, "each_run_with_its_scf": ["37.5 minutes on 32 vCPUs, with 29 GiB", "39.1 minutes on 32 vCPUs, with 29 GiB"]}, {"method": "RPA+ on HSE06's orbitals", "program": "dft", "how": "HSE06's value, plus the change from HSE06 to exact exchange with random-phase correlation and a local short-range correction, evaluated once on HSE06's orbitals. That is for the whole cell of 64 sites at 500 eV, without the cores' correlation, at the one k-point (½, ½, 0).", "known_error": "It wasn't checked on this sort of defect, and was no nearer than r²SCAN to other guests' measured barriers. Other k-points moved its change by up to 0.05 eV in five hops in Si and Ge.", "barrier_eV": 0.59, "each_run_with_its_scf": ["50.0 minutes on 32 vCPUs, with 38 GiB", "42.7 minutes on 32 vCPUs, with 38 GiB"]}, {"method": "CCSD(T) embedded in RPA+", "program": "dft", "how": "The value in RPA+ on HSE06's orbitals, plus the change when coupled cluster with singles, doubles and perturbative triples replaces it for 96 electrons on and around 1 He, 4 Zn and 3 Te, in the same cell and at the same k-point. It keeps about 8 to 11 virtual natural orbitals for each occupied one, with an MP2 correction for more. The rest of the crystal stays in RPA+.", "known_error": "It wasn't checked on this sort of defect, and was no nearer than r²SCAN to other guests' measured barriers. A larger region or more virtual orbitals moved it by up to 0.03 eV in five simple closed-shell hops.", "barrier_eV": 0.6, "each_run_with_its_scf_and_rpa": ["223.1 minutes on 60 vCPUs, with 75 GiB", "209.9 minutes on 60 vCPUs, with 75 GiB"]}], "warnings_in_those_runs": {"correlation_precision": "With these settings, the correlated method runs partly below double precision."}, "structures": {"about": "r²SCAN's places in the smaller cell, in Å, of the atoms near the change, at the minimum and then at the saddle, where like atoms are paired by nearness. The saddle needn't lie beside the minimum, so the arrows needn't show a single hop, and an atom's periodic image may be nearer to the guest than the place that is shown. A star marks CCSD(T)'s region.", "unit_cell_ang": [[6.114, 0.0, 0.0], [0.0, 6.114, 0.0], [0.0, 0.0, 6.114]], "supercell_ang": [[0.0, 0.0, 12.228], [12.228, 0.0, 0.0], [0.0, 12.228, 0.0]], "atoms": ["He* 0.00 0.00 0.00 → -0.85 0.86 -0.86", "Zn* 1.56 1.55 -1.55 → 1.55 1.57 -1.57", "Zn* -1.55 -1.55 -1.55 → -1.57 -1.55 -1.57", "Zn* -1.55 1.56 1.55 → -1.56 1.57 1.55", "Te* 0.00 3.07 0.00 → 0.06 3.14 0.06", "Te* 0.00 0.00 -3.07 → 0.06 -0.06 -3.14", "Te* -3.07 0.00 0.00 → -3.14 -0.06 0.06", "Zn* 1.54 -1.55 1.55 → 1.52 -1.52 1.52", "Te 0.00 -3.07 0.00 → -0.01 -3.05 -0.01", "Te 0.00 0.00 3.07 → -0.01 0.01 3.05", "Te 3.07 0.00 0.00 → 3.05 0.01 -0.01"]}, "run_times": ["r²SCAN single point, in the DFT code, 2 runs (65 atoms): 32 to 42 s each on 16 vCPUs (AMD EPYC).", "HSE06 single point, in the DFT code, 2 runs (65 atoms): 391 to 472 s each on 16 vCPUs (AMD EPYC).", "RPA+ single point on r²SCAN's orbitals, in the DFT code, 2 runs (65 atoms): 2,250 to 2,349 s each on 32 vCPUs (AMD EPYC).", "RPA+ single point on HSE06's orbitals, in the DFT code, 2 runs (65 atoms): 2,565 to 2,999 s each on 32 vCPUs (AMD EPYC).", "CCSD(T) within RPA+ single point on HSE06's orbitals, in the DFT code, 2 runs (65 atoms): 12,595 to 13,386 s each on 60 vCPUs (Intel Xeon)."]}